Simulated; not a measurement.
{"formula": "LiNd5Se8", "space_group": "I-4", "property": "refractive index and optical absorption", "method": {"name": "r²SCAN+rVV10 by independent particles, moved to HSE06's gap, without excitons, local fields, phonons or spin–orbit coupling", "program": "our DFT code", "known_error": "We have no test with 4f electrons held in the core, and in our tests on 54 other crystals with direct gaps over 1.2 eV, it missed the refractive index measured below the gap by 3% on average."}, "notes": ["The 4f electrons of Nd are held in the core, so every transition from or to them is missing, and the real crystal can absorb light below these onsets.", "The onsets share the error of HSE06's gap. In our tests on six semiconductors with 4f electrons in the core, HSE06's gap was narrower than the measured one, mostly an edge of absorption, by 0.35 eV on average and by up to 0.6.", "The remaining notes are on the crystal's structure and ground state.", "Nd is calculated as trivalent, with its 4f electrons held in the core, so their moment and levels are left out. Its PAW file is pslibrary's, regenerated with an added f projector that was set by agreement with VASP.", "The gap in r²SCAN+rVV10 is typically 20 to 30% too narrow, by our tests."], "structure": {"cell": {"a": 8.827, "c": 8.939}, "sites": [["Li", "2a", 0, 0, 0], ["Nd", "2c", 0, 0.5, 0.25], ["Nd", "8g", 0.1277, 0.2529, 0.6287], ["Se", "8g", 0.0715, 0.3176, 0.9533], ["Se", "8g", 0.075, 0.1795, 0.3107]], "relaxed_in": "r²SCAN+rVV10", "starting_structure": "a calculated one from the Alexandria database"}, "values": {"refractive_index_at_long_wavelengths": 2.87, "electronic_permittivity": 8.23, "refractive_index_at_589_nm": 3.19, "refractive_index_at_589_nm_by_polarisation": {"across c": 3.18, "along c": 3.21}, "birefringence_at_long_wavelengths": 0.032, "birefringence_at_589_nm": 0.024, "abbe_number": null, "onset_of_direct_absorption_at_1_per_μm_eV": 2.47, "onset_above_band_gap_eV": 0.24, "onset_of_direct_absorption_at_10_per_μm_eV": 2.94, "direct_absorption_at_589_nm_per_μm": 0, "efficiency_of_an_ideal_solar_cell_0.5_μm_thick_by_direct_absorption_percent": 13.2}, "ground_state": {"method": "r²SCAN+rVV10", "program": "our DFT code", "energy_above_hull_meV_per_atom": 6, "magnetic_order_without_4f_moments": "none"}, "notes_on_the_results": {"notes": ["Every transition is moved up by 0.39 eV, which makes the least direct gap 2.23 eV, as in HSE06. That is also its band gap.", "The transition across r²SCAN+rVV10's least direct gap, at Γ, is weak: its Kane energy 2|p|²/m is 0.53 eV, as a mean over polarisations (0.79 across c and 0.00 along c). That is summed over the 2 transitions within about 0.03 eV of the lowest. The first transition at that point whose mean Kane energy is 1 eV or more lies 1.22 eV higher.", "Some polarisation reaches 1 per μm at 2.41 eV, and at 2.55 eV all of them do, a spread of 0.14 eV. By axis, it is first reached at 2.41 eV across c and 2.55 eV along c.", "Up to 9 eV, the mean ε₂, smoothed by 0.1 eV, has a peak of 13 at 4.7 eV.", "The mean index rises by 0.3626 from 656 to 486 nm, for an Abbe number of 6.0, which doesn't count, since the crystal absorbs at or near those wavelengths.", "Sunlight (AM1.5G) offers 10.1 mA/cm² above the band gap of 2.23 eV, of which a film 500 nm thick on a mirror, with no reflection at its front, absorbs 7.5. With only the radiative loss of a perfect absorber with that gap, a film's efficiency would be 13.2%."]}, "run_times": {"this_property": ["Our DFT code, HSE06 single point with band energies (14 atoms, 3×3×3 k-mesh, bands at 3 k-points): 2.5 min on 16 vCPUs (Intel Xeon).", "Our DFT code, r²SCAN+rVV10 single point with independent-particle optics (14 atoms, 4×4×4 k-mesh, 182 bands, k·p interpolation between the k-points): 2.8 min on 4 vCPUs (Intel Xeon).", "Our DFT code, r²SCAN+rVV10 single point with independent-particle optics (14 atoms, 4×4×4 k-mesh, 1 k-point for the optics, 50 empty bands): 77 s on 4 vCPUs (Intel Xeon).", "Together these used 56 vCPU-minutes."]}}